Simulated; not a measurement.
{"formula": "Ag3SbSe2S2", "space_group": "C2", "property": "point defect", "of": {"defect": "Se on S's site"}, "method": {"name": "HSE06 supercell at one k-point, with the atoms held where r²SCAN+rVV10 left them after a search in PBEsol, and corrected for its size", "program": "VASP 6.6.1, with our DFT code for the band gap and the permittivities, and pydefect 0.10.1 for the correction"}, "notes": ["Charges from +2 to −2 were calculated, in a supercell of 48 atoms whose images lie 10.7 Å apart. There, at one mean-value k-point, away from Γ, VASP relaxed 18 defect structures with PBEsol, and then, with r²SCAN+rVV10, the best at each charge that the defect held. A relaxation stops, often at its first step in the second functional, once it is predicted to gain under 4 meV more in the first or 8 meV in the second, and that gain is counted. One that runs out of steps may have up to 50 meV left. The size correction (after Kumagai and Oba) uses a static permittivity of 10.7 to 14.6 by axis.", "VASP then ran HSE06 on one of the defect's structures and on the perfect cell, with the atoms held. Those are the states that were stable in r²SCAN or might become so, and the hybrid hasn't tested any other charge. The valence-band top is the perfect cell's highest level, moved by r²SCAN's step from its k-point to the true top, and the gap of 1.1 eV is HSE06's by our DFT code. These values leave out spin–orbit coupling, which hardly changes the ground state's gap.", "An electron that might trap itself beside it wasn't sought. Only the nearest neighbours are listed, so longer bonds may be left out.", "The remaining notes are on the crystal's structure and ground state.", "r²SCAN+rVV10 puts Cu's and Ag's filled d levels too high, so such a compound's gap is typically 0.6 to 1.1 eV too narrow, and can close."], "caution": "The crystal's structure or ground state is in some doubt; see the notes after the results.", "values": {"host_band_gap_eV": 1.08, "stable_charges": [0], "transition_levels": []}, "structure": {"cell": {"a": 12.639, "b": 5.698, "c": 6.149, "beta": 118.61}, "sites": [["Ag", "2a", 0, 0, 0], ["Ag", "4c", 0.2191, 0.3434, 0.2694], ["Sb", "2b", 0, 0.4438, 0.5], ["Se", "4c", 0.1435, 0.169, 0.8354], ["S", "4c", 0.1099, 0.6717, 0.3511]], "relaxed_in": "r²SCAN+rVV10", "starting_structure": "a calculated one from the Open Quantum Materials Database"}, "ground_state": {"method": "r²SCAN+rVV10", "program": "our DFT code", "energy_above_hull_meV_per_atom": 42, "magnetic_order": "none"}, "notes_on_the_results": {"notes": ["The defect is neutral at every Fermi level, with no level found in the gap. No positive state was found to be stable in the gap. No negative state was found to be stable in the gap.", "Counting from the valence-band top, the study from r²SCAN+rVV10's energies, in the same gap, has no level in the gap.", "At a charge of 0, it has 1 Sb at 2.52 Å and 3 Ag at 2.60 to 2.76 Å, where S had 1 Sb at 2.38 Å and 3 Ag at 2.50 to 2.69 Å.", "The remaining notes are on the crystal's structure and ground state.", "The crystal's relaxation moved far from the starting structure."], "on_the_method": {"known_error": "This sort of defect wasn't checked systematically, but donors' levels deeper than 0.1 eV were 0.3 eV from measured ones on average, and anion vacancies' 0.5 eV."}}, "run_times": {"this_property": ["Our DFT code, r²SCAN single point, 2 runs (8 atoms): 22 s (200 k-points) and 46 s (48 k-points) on 4 vCPUs.", "Our DFT code, r²SCAN single point with band energies (8 atoms, 120 k-points, bands at 172 k-points): 19 s on 16 vCPUs (AMD EPYC).", "Our DFT code, r²SCAN single point with band energies (8 atoms, 120 k-points, bands at 5 k-points): 25 s on 4 vCPUs (AMD EPYC).", "Our DFT code, HSE06 single point with band energies (8 atoms, 75 k-points, bands at 2 k-points): 96 s on 16 vCPUs (AMD EPYC).", "Our DFT code, r²SCAN single point with band energies (8 atoms, 5×5×5 k-mesh, bands at 4 k-points): 16 s on 4 vCPUs (AMD EPYC).", "Our DFT code, r²SCAN DFPT Γ-point phonons, permittivity and Born charges with their ground state (8 atoms, 200 k-points, further k-points of its own for the field's response): 2.3 min on 16 vCPUs (AMD EPYC).", "pydefect, finite-size charge corrections, 17 runs: 2 to 3 s each on 4 vCPUs (AMD EPYC), summing to 37 s.", "Its runs, timed or not, include those on the perfect crystal, and the semilocal search for the defect's structures."]}}